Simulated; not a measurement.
{"formula": "SrY2Mg3", "space_group": "P4/mmm", "property": "relaxed structure and formation energy", "method": {"name": "r²SCAN", "program": "dft", "known_error": "On alloys and other crystals with few anions or none in our tests, it missed measured formation enthalpies by 0.05 eV per atom and volumes by 1.5% on average. Its competing phases and elements may have used any of our builds. Put on one zero, their energies agreed within 0.13 meV per atom in nine of ten, but about one magnetic run in fifty ended in another state."}, "notes": ["A learned potential took the relaxation's first steps, and DFT finished it. No distortion of lower symmetry was looked for, except any that an order of spins or orbitals brings, so the crystal may be unstable against one.", "The hull is built from a list of measured and predicted phases of these elements, in the same method. Most of those were relaxed by a learned potential and then loosely by DFT, which in a few left the potential's cell as it was.", "In our tests the cohesive energies of 22 transition metals missed by 0.4 eV per atom on average, and a compound carries its elements' errors in proportion.", "The states at the Fermi level are averaged over about 0.1 eV.", "A label such as Mg1 counts that element's sites, in the structure's order.", "The formation energy is relative to fcc Sr (ferromagnetic in r²SCAN, unlike the real metal; the moments lower that metal by about 8 meV per Sr atom), hcp Y (ferromagnetic in r²SCAN, unlike the real metal; the moments lower that metal by about 40 meV per Y atom) and hcp Mg.", "Our list of phases has no other structure of this formula, so none was compared."], "values": {"formation_energy_eV_per_atom": -0.078, "energy_above_hull_meV_per_atom": 25, "cohesive_energy_eV_per_atom": 2.61, "band_gap_eV": 0.0, "states_at_fermi_level_per_eV_per_atom": 0.87, "unenhanced_sommerfeld_coefficient_mJ_per_K2_per_mol_of_atoms": 2.06, "density_g_per_cm3": 3.07, "volume_Å3_per_atom": 30.49, "magnetic_order": "none", "dimensions_of_bonding": 3, "is_polar": false, "nearest_neighbours_Å": {"Y–Mg": 3.3, "Sr–Mg": 3.62}, "neighbours": {"Sr": "8 Mg at 3.62 Å and 4 Sr at 3.92 Å", "Y": "8 Mg (4 at 3.30 and 4 at 3.32 Å) and 1 Y at 3.66 Å", "Mg1": "8 Y at 3.32 Å and 2 Mg at 3.63 Å", "Mg2": "4 Y at 3.30 Å, 4 Sr at 3.62 Å and 1 Mg at 3.63 Å"}, "lowest_mixture_of_other_formulas": [{"formula": "YMg", "space_group": "Pm-3m", "share_of_atoms": 0.667, "formation_energy_eV_per_atom": -0.112, "structure_is_from": "the Materials Project"}, {"formula": "SrMg2", "space_group": "P6_3/mmc", "share_of_atoms": 0.25, "formation_energy_eV_per_atom": -0.111, "structure_is_from": "the Materials Project"}, {"formula": "Sr", "share_of_atoms": 0.083}], "energy_above_that_mixture_meV_per_atom": 25}, "structure": {"cell": {"a": 3.918, "c": 11.916}, "sites": [["Sr", "1a", 0, 0, 0], ["Y", "2g", 0, 0, 0.3464], ["Mg", "1d", 0.5, 0.5, 0.5], ["Mg", "2h", 0.5, 0.5, 0.1953]], "relaxed_in": "r²SCAN", "before_relaxation": {"source": "a calculated one from the Alexandria database", "space_group": "P4/mmm", "cell": {"a": 3.898, "c": 11.939}, "sites": [["Sr", "1a", 0, 0, 0], ["Y", "2g", 0, 0, 0.3476], ["Mg", "1d", 0.5, 0.5, 0.5], ["Mg", "2h", 0.5, 0.5, 0.194]]}}, "notes_on_the_results": {"notes": ["No lower state came from starting with parallel or opposed spins."]}, "run_times": {"relaxation_and_ground_state": ["The learned potential PET-MAD, first guess at the structure, which DFT may not use (6 atoms): 11 s on 4 vCPUs (Intel Xeon).", "r²SCAN single point, 17 runs: from 6 s (6 atoms, 243 k-points, light settings) to 20 s (6 atoms, 243 k-points, spin-polarised, light settings) on 4 vCPUs (AMD EPYC), summing to 3.5 min.", "r²SCAN single point, 2 runs (12 atoms, 128 k-points, spin-polarised, light settings): 11 to 12 s each on 16 vCPUs (AMD EPYC).", "r²SCAN relaxation (6 atoms, 196 k-points, 5 steps): 12 s on 4 vCPUs (AMD EPYC).", "r²SCAN single point with band energies (6 atoms, 256 k-points, bands at 126 k-points): 13 s on 4 vCPUs (AMD EPYC).", "Together these used 23 vCPU-minutes."]}}